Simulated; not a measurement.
{"formula": "Ti3Pd2Cu2As4", "space_group": "Pm", "property": "Bader charges", "method": {"name": "r²SCAN, with Bader's analysis of the density", "program": "our DFT code", "known_error": "In our tests on over 100 crystals, our DFT code's and VASP's mean charges of an element differed by 0.01 e in the median, and by about 0.3 e at most, in perchlorates, where our DFT code's match a calculation with all the electrons."}, "notes": ["Sites are numbered by element in the order of the structure's list, and are given only where an element's atoms differ by 0.05 e or more.", "A Bader charge is not an oxidation state: in a salt it's usually smaller, and in an alloy it also counts how the atoms share the space.", "Our own script averages the atoms' charges, and gives any maximum of the density on a bond between two like atoms of a non-metal or metalloid to those atoms.", "Electrons between the atoms, as in an electride, count as an atom's unless the density has a maximum there."], "caution": "The crystal's structure or ground state is in some doubt; see the notes after the results.", "structure": {"cell": {"a": 6.335, "b": 3.766, "c": 7.453, "beta": 91.6}, "sites": [["Ti", "1a", 0, 0, 0], ["Ti", "1a", 0.4965, 0, 0.8608], ["Ti", "1b", 0.0834, 0.5, 0.3474], ["Pd", "1a", 0.3964, 0, 0.247], ["Pd", "1b", 0.6925, 0.5, 0.1118], ["Cu", "1a", 0.908, 0, 0.6168], ["Cu", "1b", 0.1557, 0.5, 0.7244], ["As", "1a", 0.2997, 0, 0.5618], ["As", "1a", 0.801, 0, 0.3114], ["As", "1b", 0.2848, 0.5, 0.0337], ["As", "1b", 0.774, 0.5, 0.7862]], "relaxed_in": "r²SCAN", "starting_structure": "a calculated one from the Open Quantum Materials Database"}, "values": {"mean_charges_e": {"Ti": 1.44, "Pd": -0.45, "Cu": 0.04, "As": -0.87}, "charges_of_unlike_sites_e": {"Ti1": 1.41, "Ti2": 1.43, "Ti3": 1.47, "Pd1": -0.39, "Pd2": -0.52, "Cu1": 0.09, "Cu2": -0.01, "As1": -0.73, "As2": -0.76, "As3": -1.09, "As4": -0.91}, "mean_basin_volumes_Å3": {"Ti": 10.7, "Pd": 17.9, "Cu": 12.8, "As": 21.1}}, "ground_state": {"method": "r²SCAN", "program": "our DFT code", "energy_above_hull_meV_per_atom": 63, "magnetic_order": "antiferromagnetic", "kind_of_order_is_decided_in_this_method": false}, "notes_on_the_results": {"notes": ["The remaining notes are on the crystal's structure and ground state.", "The magnetic order is undecided, since the lowest states are too close to rank with confidence. DFT often gives a metal weak moments that the real one lacks, so this one's may not be real."]}, "run_times": {"this_property": ["Our DFT code, r²SCAN single point with Bader charges (22 atoms, 240 k-points, spin-polarised): 6.9 min on 16 vCPUs (Intel Xeon)."]}}